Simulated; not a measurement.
{"compound": "Ti(C12H21Si)2(NH2)", "formula": "C24H44NSi2Ti", "g_per_mol": 450.7, "ligands_with_charges_guessed_from_their_bond_lengths": {"C12H21Si": "Cc1c(C)c([Si](C)(C)C)[c-](C)c1C, bound by 5 C", "NH2": "[NH2-], bound by 1 N"}, "crystal": "The start is a measured structure (at 100 K, Pappas and Chirik, 2015, doi:10.1021/jacs.5b01047; COD 4129351). As it's used here, it's in P-1 and is made of molecules, with 2 C24H44NSi2Ti in a primitive cell.", "method": "Plane-wave PAW DFT in VASP 6.6.1, at 520 eV, without spin–orbit coupling. rev-vdW-DF2 relaxed the crystal, with its cell and in its starting symmetry unless a mode at Γ proved clearly unstable, and the free molecule. r²SCAN-D4, r²SCAN+rVV10 and, in all but the dearest crystals, PBE0-D4 are single points on those structures. The compound is taken to stay this crystal and to evaporate whole: melting, other crystal forms, the loss of a ligand and decomposition weren't calculated, so a value doesn't show that it can be sublimed. Each molecule is in a cube that keeps it over 9 Å from its images, with a dipole correction. The crystal's k-mesh is 2×2×2 for its energies, in a primitive cell of 9.9×10.1×12.4 Å, and repeats over at least 10.5 Å for its relaxation. PBE0's exact exchange is cut off at 7 Å in both phases. No larger or smaller molecule was tried in the vapour. Its vibrations weren't calculated, so it has no vapour pressure, and the crystal's stability is untested.", "known_errors": ["In a check against measurements, rev-vdW-DF2 met our marks for enthalpies and temperatures, but missed our mark for changes between like compounds. They're mostly halides, carbonyls, cyclopentadienyls and β-diketonates, with no amide or alkoxide. Some vibrations, single points and gases' shapes were redone after its first scores.", "On 69 measured crystals the enthalpy's mean error was 13% in rev-vdW-DF2, 13% in r²SCAN-D4, 19% in r²SCAN+rVV10 and 11% in PBE0-D4, with biases of +8%, +3%, +17% and +3%. Part of that is the measurements', as two of one compound differ by 13% on average, in the 39 that have several. In rev-vdW-DF2 the change between 92 like pairs was off by 14 kJ/mol (81% of its mean size), with the right sign in 40 of the 53 changes of 10 kJ/mol or more.", "On 29, the kelvins at which a measured pressure is reached were off by 8%, 12%, 8% and 12%, in that order of methods, and the pressures by a mean 1.0, 1.6, 1.0 and 1.7 powers of ten. For the 16 metal-organics, hypothetical packings included, log10 of the calculated pressure over the measured one averaged +1.2, +1.9, +0.1 and +2.4, and 9 M(acac)3's entropies of sublimation were 12 to 20% too high, which r²SCAN+rVV10's high enthalpies offset.", "Hypothetical packings were off by 24% in 25 enthalpies and 15% in 6 temperatures, in rev-vdW-DF2. The worst temperature, ZrBr4's, was off by -44%.", "A second DFT program, our DFT code, repeated 44 early crystals' static energies on the same structures. It differed by a mean 1.5% in r²SCAN+rVV10, but was always lower in rev-vdW-DF2: by 4 to 7% for compounds with carbon, and by up to 18% for halides.", "In small crystals, 680 eV (six tested) or finer grids (five) moved the static energies by 0.6% at most. Another 3 Å on the least vacuum and the mesh's least repeat (eleven) moved them by up to 0.3%, or 2% in SbI3. A larger cell for the vibrations moved six crystals' entropies by up to 1.6%, and their lowest optical modes by up to 7%, but in 39 whose first cell had forces of over 0.04 eV/Å it moved the entropy by up to 6%, and in 17 of those a low mode by 10 to 58%. ", "For a random 30 early molecules of over 35 atoms, a longer search of the gas's shapes, from another seed, gained at most 0.6 kJ/mol (0.3% of the static energy). "], "spin": {"net_unpaired_electrons": "1", "about": "The lowest that was found in r²SCAN, for the molecule in its starting shape. It's held in both phases, with the crystal's molecules parallel.", "others_in_kJ_per_mol_above_it": {"3": 333}}, "sublimation": [{"change": "Ti(C12H21Si)2(NH2), crystal → Ti(C12H21Si)2(NH2), gas", "static_energy_kJ_per_mol": {"rev-vdW-DF2": 154.1, "r²SCAN-D4": 132.6, "r²SCAN+rVV10": 157.7, "PBE0-D4": 124.4, "range": "33.3 kJ/mol, 23% of their mean size"}, "enthalpy_at_298_K_kJ_per_mol_guessed_as_2RT_less": {"rev-vdW-DF2": 149.1, "r²SCAN-D4": 127.6, "r²SCAN+rVV10": 152.7, "PBE0-D4": 119.4, "range": "33.3 kJ/mol, 24% of their mean size"}}], "parts_of_the_first_static_energy_kJ_per_mol": {"parting_the_rigid_molecules_in_rev-vdW-DF2": 162.6, "their_relaxing_in_the_gas_in_rev-vdW-DF2": -8.5, "the_D4_term_of_r²SCAN-D4": 95.6, "the_D4_term_of_PBE0-D4": 151.7}, "in_rev-vdW-DF2": {"mean_bonds_Å": {"measured": {"Ti–N": 1.94, "Ti–C": 2.41}, "relaxed_crystal": {"Ti–N": 1.955, "Ti–C": 2.404}, "gas": {"Ti–N": 1.951, "Ti–C": 2.404}}, "crystal": {"density_g_per_cm3": 1.213, "short_contacts_between_molecules_Å": {"C···H": 2.61, "H···H": 2.13, "C···C": 3.46}, "space_group": "P-1", "hall_symbol": "-P 1", "cell_Å_and_degrees": [9.864, 10.142, 12.407, 94.007, 94.545, 91.236], "fractional_sites": "Ti 0.8120 0.3037 0.2600; Si 0.6848 0.3085 0.5418; Si 0.8558 0.2202 0.9640; N 0.9596 0.4369 0.2825; C 0.6711 0.6037 0.1859; C 0.4948 0.3461 0.1104; C 0.0805 0.1179 0.3680; C 0.7908 0.9740 0.3452; C 0.7771 0.5875 0.4307; C 0.4887 0.1669 0.3092; C 0.1241 0.2488 0.1528; C 0.6515 0.0185 0.1117; C 0.5644 0.1705 0.5706; C 0.6492 0.4552 0.6364; C 0.8649 0.2604 0.5805; C 0.7094 0.1343 0.8778; C 0.8345 0.4038 0.9561; C 0.0151 0.1729 0.8978; C 0.6571 0.4856 0.2506; C 0.5800 0.3674 0.2160; C 0.9733 0.1280 0.2766; C 0.8414 0.0659 0.2666; C 0.7056 0.4767 0.3608; C 0.5802 0.2863 0.3056; C 0.9915 0.1891 0.1790; C 0.7780 0.0896 0.1626; C 0.6617 0.3515 0.3966; C 0.8690 0.1700 0.1073; H 0.9510 0.5334 0.3099; H 0.0588 0.4238 0.2675; H 0.5874 0.6727 0.1991; H 0.6673 0.5759 0.0984; H 0.7673 0.6595 0.2085; H 0.3997 0.4017 0.1140; H 0.4646 0.2417 0.0906; H 0.5474 0.3805 0.0421; H 0.1584 0.0466 0.3448; H 0.0370 0.0842 0.4406; H 0.1336 0.2135 0.3917; H 0.6909 0.9289 0.3166; H 0.8619 0.8923 0.3557; H 0.7816 0.0229 0.4264; H 0.8241 0.6603 0.3822; H 0.8568 0.5531 0.4887; H 0.7033 0.6422 0.4781; H 0.4001 0.1937 0.3547; H 0.5383 0.0856 0.3494; H 0.4480 0.1287 0.2278; H 0.1899 0.2803 0.2265; H 0.1113 0.3343 0.1034; H 0.1816 0.1748 0.1066; H 0.5865 0.0808 0.0615; H 0.6798 0.9334 0.0581; H 0.5896 0.9786 0.1723; H 0.4579 0.1909 0.5449; H 0.5707 0.1603 0.6588; H 0.5891 0.0743 0.5313; H 0.7324 0.5302 0.6429; H 0.6398 0.4216 0.7184; H 0.5540 0.5035 0.6116; H 0.8850 0.1582 0.5517; H 0.8859 0.2693 0.6696; H 0.9374 0.3259 0.5453; H 0.7114 0.0258 0.8792; H 0.7189 0.1584 0.7933; H 0.6092 0.1671 0.9008; H 0.7269 0.4299 0.9589; H 0.8694 0.4350 0.8791; H 0.8931 0.4609 0.0237; H 0.1020 0.2403 0.9248; H 0.0444 0.0714 0.9137; H 0.9971 0.1762 0.8090"}, "gas": {"Ti(C12H21Si)2(NH2)": {"search": "The learned potential OrbMol-v2 relaxed 40 shaken starts, with any groups turned, and no other isomer tried. DFT relaxed the shape that it has in the crystal's start, and the potential's lowest. They ended within 0.3 kJ/mol. One ring was then turned halfway to its next atom and it was relaxed again, which gained under 0.3 kJ/mol, if anything.", "ligand_atoms_at_bonding_distance": "Ti has 10 C and 1 N", "dipole_D_in_r²SCAN": 0.26, "structure_Å": "Ti -0.354 0.031 0.313; Si 2.169 2.361 1.945; Si -1.901 -2.385 -2.182; N -1.813 0.161 1.602; C 0.050 -2.681 2.487; C 1.781 -2.779 -0.157; C -2.185 2.871 -0.600; C 0.642 2.564 -1.984; C 0.325 0.173 3.744; C 3.111 0.065 -0.575; C -3.679 0.125 -0.780; C 0.928 -0.424 -2.995; C 0.713 3.550 2.109; C 3.375 3.114 0.706; C 3.088 2.302 3.595; C -0.609 -3.360 -3.150; C -2.353 -3.404 -0.660; C -3.417 -2.273 -3.305; C 0.722 -1.510 1.837; C 1.470 -1.538 0.623; C -1.579 1.587 -1.079; C -0.290 1.433 -1.667; C 0.826 -0.203 2.383; C 2.036 -0.242 0.426; C -2.237 0.328 -1.136; C -0.157 0.075 -2.087; C 1.609 0.625 1.498; C -1.353 -0.648 -1.725; H -1.757 -0.041 2.600; H -2.772 0.444 1.403; H -0.108 -3.504 1.777; H -0.933 -2.414 2.904; H 0.665 -3.077 3.316; H 2.592 -3.349 0.331; H 2.116 -2.557 -1.179; H 0.913 -3.451 -0.229; H -2.892 3.275 -1.348; H -1.420 3.640 -0.426; H -2.739 2.741 0.342; H 1.669 2.220 -2.166; H 0.311 3.091 -2.898; H 0.677 3.310 -1.176; H -0.506 -0.472 4.070; H -0.013 1.218 3.801; H 1.126 0.040 4.493; H 3.001 1.052 -1.041; H 3.155 -0.687 -1.373; H 4.095 0.058 -0.072; H -4.034 0.876 -0.057; H -3.878 -0.872 -0.361; H -4.310 0.243 -1.678; H 1.797 0.247 -3.004; H 1.277 -1.432 -2.740; H 0.548 -0.471 -4.032; H 0.258 3.750 1.127; H 1.051 4.512 2.529; H -0.085 3.157 2.758; H 4.301 2.526 0.615; H 3.655 4.117 1.070; H 2.947 3.237 -0.299; H 2.431 2.039 4.437; H 3.535 3.285 3.816; H 3.905 1.562 3.563; H 0.321 -3.527 -2.589; H -0.352 -2.877 -4.105; H -1.035 -4.350 -3.385; H -1.456 -3.643 -0.068; H -2.823 -4.355 -0.962; H -3.049 -2.878 0.012; H -3.681 -3.273 -3.688; H -4.300 -1.873 -2.785; H -3.216 -1.623 -4.172"}}}, "run_times": ["r²SCAN single point on a molecule, to choose its spin, in VASP, 2 runs (72 atoms): 106 to 111 s each on 32 vCPUs (AMD EPYC, Intel Xeon).", "rev-vdW-DF2 relaxation of a crystal and its cell in VASP (144 atoms): 2,789 s on 16 vCPUs (AMD EPYC).", "single points on a crystal, up to r²SCAN+rVV10, in VASP (144 atoms): 2,100 s on 16 vCPUs (Intel Xeon).", "single points on a crystal, up to PBE0, in VASP (144 atoms): 10,396 s on 32 vCPUs (AMD EPYC).", "rev-vdW-DF2 single point on a molecule in its crystal's shape, in VASP (72 atoms): 561 s on 32 vCPUs (Intel Xeon).", "a search of a molecule's shapes, with the learned potential OrbMol-v2 (72 atoms): 541 s on 8 vCPUs (AMD EPYC).", "rev-vdW-DF2 relaxation of a molecule in VASP, 3 runs (72 atoms): 1,314 to 7,931 s each on 32 vCPUs (AMD EPYC).", "single points on a molecule, up to r²SCAN+rVV10, in VASP (72 atoms): 1,416 s on 32 vCPUs (AMD EPYC).", "single points on a molecule, up to PBE0, in VASP (72 atoms): 1,162 s on 32 vCPUs (AMD EPYC)."]}